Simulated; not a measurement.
{"formula": "C6H12Cl2GeSe2", "space_group": "Cmc2_1", "property": "refractive index and optical absorption", "method": {"name": "r²SCAN+rVV10 by independent particles, moved to HSE06's gap, without excitons, local fields, phonons or spin–orbit coupling", "program": "dft", "known_error": "In our tests on 54 crystals with direct gaps over 1.2 eV, it missed the refractive index measured below the gap by 3% on average, while Abbe numbers were about a quarter too high, and absorption near the edge was often only half the measured."}, "notes": ["Local fields would lower the index and the absorption most for light polarised perpendicular to its chains.", "The onsets share the error of HSE06's gap. In our tests on 150 semiconductors to which it gave 1 to 4 eV, HSE06 missed the measured gap by 0.3 eV on average, and was up to about 1 eV too narrow in ionic ones.", "Coordinates of k are in the reciprocal axes of the conventional cell.", "The remaining notes are on the crystal's structure and ground state.", "The gap in r²SCAN+rVV10 is typically 20 to 30% too narrow, by our tests."], "structure": {"cell": {"a": 8.985, "b": 11.466, "c": 10.561}, "sites": [["Ge", "4a", 0, 0.0764, -0.003], ["C", "4a", 0, 0.2236, 0.5844], ["C", "4a", 0, 0.4255, 0.2939], ["C", "8b", 0.1446, 0.3796, 0.3491], ["C", "8b", 0.1447, 0.2846, 0.6169], ["H", "4a", 0, 0.1423, 0.6398], ["H", "4a", 0, 0.1959, 0.4852], ["H", "4a", 0, 0.4017, 0.1932], ["H", "4a", 0, 0.4791, 0.7974], ["H", "8b", 0.1504, 0.2845, 0.3481], ["H", "8b", 0.1475, 0.3112, 0.716], ["H", "8b", 0.2394, 0.2274, 0.5983], ["H", "8b", 0.2389, 0.413, 0.2948], ["Se", "8b", 0.1866, 0.4297, 0.5239], ["Cl", "4a", 0, 0.0931, 0.2169], ["Cl", "4a", 0, 0.2727, 0.9522]], "relaxed_in": "r²SCAN+rVV10", "starting_structure": "a measured one from the Crystallography Open Database"}, "values": {"refractive_index_at_long_wavelengths": 1.97, "electronic_permittivity": 3.87, "refractive_index_at_589_nm": 2.07, "refractive_index_at_589_nm_by_polarisation": {"along a": 2.34, "along b": 1.88, "along c": 1.94}, "birefringence_at_long_wavelengths": 0.303, "birefringence_at_589_nm": 0.461, "abbe_number": 11, "onset_of_direct_absorption_at_1_per_μm_eV": 3.38, "onset_above_band_gap_eV": 0.1, "onset_of_direct_absorption_at_10_per_μm_eV": 3.43, "direct_absorption_at_589_nm_per_μm": 0, "efficiency_of_an_ideal_solar_cell_0.5_μm_thick_by_direct_absorption_percent": 1.8}, "ground_state": {"method": "r²SCAN+rVV10", "program": "dft", "energy_above_hull_meV_per_atom": 98, "magnetic_order": "none"}, "notes_on_the_results": {"notes": ["Every transition is moved up by 0.60 eV, which makes the least direct gap 3.35 eV, as in HSE06. The band gap in HSE06 is 3.29 eV, and without phonons nothing is absorbed between the two.", "The transition across r²SCAN+rVV10's least direct gap, at the zone-boundary point k = (0.5, 0.5, 0), is forbidden or nearly so: its Kane energy 2|p|²/m is under 0.01 eV. The first transition at that point whose mean Kane energy is 1 eV or more lies 0.07 eV higher. But absorption is strong just above that gap, so the transition across the least direct gap doesn't describe the edge.", "Some polarisation reaches 1 per μm at 3.37 eV, and at 3.52 eV all of them do, a spread of 0.14 eV. By axis, it is first reached at 3.37 eV along a, 3.52 eV along b and 3.51 eV along c.", "Up to 10 eV, the mean ε₂, smoothed, has peaks of 5.4 at 3.6 eV and 4.7 at 8.2 eV."]}, "run_times": {"this_property": ["HSE06 single point with band energies (46 atoms, 24 k-points, bands at 3 k-points): 53 s on 32 vCPUs (AMD EPYC).", "r²SCAN+rVV10 single point with independent-particle optics, 2 runs (46 atoms, 32 k-points): 22 s (1 k-point for the optics, 68 empty bands) and 3.9 min (123 empty bands) on 16 vCPUs (AMD EPYC).", "Together these used 97 vCPU-minutes."]}}